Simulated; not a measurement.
{"material": "amorphous Si₃₆Ge₁₄S₅₀", "nominal_atomic_percent": {"Ge": 14.0, "S": 50.0, "Si": 36.0}, "how_its_cells_were_made": "A learned potential (a NEP) cooled 6 melts of about 100 atoms (starting temperature 1200 K) at 0.7 K/ps, under 0.3 GPa, and another, PET-MAD, annealed them. VASP, in r²SCAN+rVV10 without spin, then relaxed each glass's atoms and volume at 0 K. The melts were cooled under a load, which was chosen to bring six trial glasses near their measured densities. So fast a quench leaves more disorder than a real glass has, and the composition may really crystallise or unmix.", "cell": "Number 6 of 6. One cell's values scatter about the glass's.", "atoms_in_the_cell": {"Ge": 14, "S": 50, "Si": 36}, "structure": {"method": "A learned potential's quench, last relaxed in r²SCAN+rVV10 by our DFT code.", "cubic_cell_side_angstrom": 13.536, "positions_angstrom": {"Ge": [[11.22, 8.9, 1.21], [6.1, 2.87, 9.09], [1.74, 3.48, 4.34], [6.1, 10.77, 8.24], [13.44, 0.22, 6.01], [5.69, 0.77, 7.89], [4.69, 6.54, 7.93], [2.73, 5.52, 5.5], [9.84, 10.86, 2.26], [0.22, 8.6, 1.27], [9.23, 11.7, 13.44], [4.34, 12.53, 9.1], [12.45, 0.39, 0.75], [13.27, 2.71, 5.72]], "S": [[4.36, 3.38, 12.19], [8.65, 4.9, 0.27], [1.28, 0.45, 3.85], [10.11, 6.97, 11.67], [0.74, 9.93, 6.58], [6.81, 9.61, 10.0], [12.13, 7.41, 4.31], [9.04, 1.98, 5.36], [13.07, 1.83, 11.28], [3.79, 7.11, 12.34], [2.8, 12.85, 7.37], [2.57, 1.61, 9.7], [6.88, 3.63, 2.92], [9.11, 7.43, 8.3], [6.28, 0.27, 12.28], [9.57, 1.8, 12.18], [5.53, 10.76, 13.47], [4.42, 1.09, 2.41], [12.23, 4.29, 13.25], [2.99, 11.2, 2.32], [2.3, 7.64, 4.26], [7.74, 9.85, 2.68], [0.05, 3.85, 7.66], [6.48, 12.64, 4.09], [1.48, 9.5, 11.43], [7.76, 3.85, 7.98], [11.05, 4.84, 9.77], [6.98, 5.54, 11.1], [7.68, 8.22, 13.11], [10.08, 10.79, 9.61], [1.8, 2.65, 0.42], [5.08, 7.99, 2.0], [11.53, 0.18, 4.56], [12.4, 8.17, 9.24], [4.01, 9.7, 6.25], [0.47, 12.47, 9.72], [2.19, 6.82, 7.57], [3.93, 4.94, 1.72], [10.52, 4.91, 6.29], [13.09, 11.14, 3.19], [7.89, 0.26, 8.04], [7.88, 10.3, 6.96], [8.98, 6.6, 3.35], [10.81, 1.93, 8.28], [2.15, 13.21, 12.66], [9.62, 1.47, 2.17], [1.47, 4.88, 10.71], [4.91, 1.68, 5.9], [4.17, 4.13, 8.66], [4.93, 5.79, 5.76]], "Si": [[4.87, 6.45, 0.55], [4.67, 0.21, 4.37], [1.96, 4.76, 0.87], [0.37, 7.92, 12.51], [13.31, 2.43, 13.34], [6.55, 9.26, 1.08], [11.51, 3.95, 7.92], [11.68, 9.74, 10.58], [6.32, 0.03, 2.15], [10.98, 6.88, 2.5], [6.94, 12.34, 0.23], [7.52, 1.97, 12.82], [0.41, 7.21, 3.21], [8.63, 4.74, 2.4], [2.73, 12.35, 4.1], [13.51, 11.05, 11.26], [12.03, 4.76, 1.82], [12.86, 13.23, 3.05], [10.72, 6.92, 9.64], [2.24, 8.5, 6.27], [1.19, 0.53, 10.96], [10.87, 3.12, 5.11], [6.36, 3.51, 11.4], [11.54, 8.34, 12.44], [7.04, 6.2, 13.16], [10.47, 3.41, 2.83], [1.89, 6.1, 12.45], [8.84, 2.07, 7.45], [0.97, 10.81, 1.63], [8.61, 9.44, 8.8], [3.11, 3.56, 10.48], [10.1, 0.32, 0.15], [0.62, 4.96, 2.74], [2.43, 11.22, 6.13], [7.52, 1.98, 1.69], [0.33, 12.22, 13.33]]}}, "density": {"method": "The volume that VASP's r²SCAN+rVV10 gave after the learned potential's quench.", "known_error": "It was about 4% under the measured density in 32 chalcogenide glasses and films.", "g_per_cm3": 2.43}, "thermal_conductivity": {"method": "Calculated by the harmonic theory of Allen and Feldman, in r²SCAN+rVV10 without spin, by our plane-wave PAW DFT code. That relaxed the cell's atoms again at its volume, to 0.003 eV/Å, and found its force constants by perturbation theory, at 300 eV and Γ. They were interpolated to 4×4×4 wavevectors, with the long-ranged forces of the Born charges. A mode's diffusivity sums its couplings to the others by the heat flux, and we gave that sum's delta function a Gaussian's standard deviation of 0.76 meV, which is four spacings of the lower half of the modes. The modes have Bose–Einstein statistics, and the structure is frozen at every temperature. Anharmonicity, the long free paths of sound waves, any electrons' heat and a film's interfaces are left out.", "known_error": "It usually reads low, and it failed its check on changes. For about 35 chalcogenide glasses and films at room temperature, it gave a median of about 0.75 of the measured value, and 0.6 to 1.15 for eight in ten. Most bulk selenides read about 0.7, as did Ge₂Sb₂Te₅, the best-measured film, while one laboratory's films and two Te-rich glasses mostly read high. It followed the changes among bulk Ge–Ga–Se glasses, but among like tellurides it did worse than assuming none. Other temperatures are unchecked, and many such glasses soften or crystallise below 600 K.", "at_300_k_w_per_m_k": 0.267, "along_x_y_and_z_at_300_k_w_per_m_k": [0.259, 0.334, 0.207], "by_temperature_w_per_m_k": {"100 K": 0.199, "150 K": 0.231, "200 K": 0.249, "250 K": 0.26, "300 K": 0.267, "400 K": 0.275, "500 K": 0.279, "600 K": 0.281}}, "dielectric_response": {"method": "Perturbation theory in r²SCAN+rVV10 by our DFT code, on one shifted k-point, with the ions' part from the harmonic modes at Γ. One soft mode can dominate that part in a cell.", "known_error": "These weren't checked against measurements, and defect levels in a quenched cell's gap can inflate them. In 99 chalcogenide cells the electronic constant was a median 6% above that of a method in VASP, and the static one 9%.", "electronic_dielectric_constant": 6.13, "static_dielectric_constant": 8.56, "mean_born_charges_e": {"Ge": 0.91, "S": -1.57, "Si": 1.83}}, "run_times": ["r²SCAN+rVV10 relaxation, perturbation theory with a field and Allen–Feldman sums in our DFT code (100 atoms): 460 s on 16 vCPUs (AMD EPYC)."]}